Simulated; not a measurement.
{"formula": "CsCuPS3", "space_group": "P2_1/c", "property": "orbital make-up of the electronic states", "method": {"name": "r²SCAN+rVV10, with Löwdin's projections of the states", "program": "our DFT code", "known_error": "In our tests on 61 crystals, our DFT code and VASP agreed within 0.05 eV on a centre and 1 point on a share nine times in ten, but another choice of orbitals often changes a share by 10 to 60% of itself, and typically moves a centre by 0.1 eV, or by 0.3 for an early metal's d and 0.7 for a metal's p."}, "notes": ["Our DFT code projects the states on free atoms' orbitals, made orthogonal by Löwdin's method, and our own script averages over energy, so counts and shares are approximate.", "A shell's centre is the mean energy of the middle 80% of its filled states, over all its element's atoms, and its marks are the means around their 10% and 90% points. Its count includes its share of the bonds, so a formally empty shell has one too.", "Energies are from the valence-band top, and states are counted down to −12 eV, or −17 for Cs 5p, P 3p and S 3p. A shell may have gaps between its marks, so its centre is a mean and needn't be a level. Weight in a distant band can pull a mark far out, and the centre too.", "The shares of the highest filled and the lowest empty state are means over any states that are degenerate with them. Those within 0.3 eV can differ, since a flatter band nearby can outweigh that state.", "The empty d shell of Cs isn't projected on, so the other atoms' shares take in part of that weight.", "These states are calculated without spin–orbit coupling, which would split Cs 5p.", "The remaining notes are on the crystal's structure and ground state.", "r²SCAN+rVV10 puts Cu's and Ag's filled d levels too high, so such a compound's gap is typically 0.6 to 1.1 eV too narrow, and can close."], "caution": "Some of these results are doubtful; see the notes after them.", "structure": {"cell": {"a": 9.46, "b": 12.731, "c": 10.28, "beta": 103.78}, "sites": [["Cs", "4e", 0.1148, 0.1824, 0.1216], ["Cs", "4e", 0.3639, 0.6532, 0.8306], ["Cu", "4e", 0.0475, 0.0473, 0.4032], ["Cu", "4e", 0.4778, 0.5994, 0.4595], ["P", "4e", 0.217, 0.0375, 0.8351], ["P", "4e", 0.2858, 0.5424, 0.164], ["S", "4e", 0.0047, 0.0759, 0.7611], ["S", "4e", 0.1381, 0.6602, 0.1079], ["S", "4e", 0.2503, 0.572, 0.4832], ["S", "4e", 0.2776, 0.0686, 0.5192], ["S", "4e", 0.342, 0.169, 0.8829], ["S", "4e", 0.4917, 0.5937, 0.242]], "relaxed_in": "r²SCAN+rVV10", "starting_structure": "a calculated one from the Materials Project"}, "values": {"filled_shells": {"Cs 5p": {"electrons_per_atom": 6.0, "centre_eV": -8.17, "lower_mark_eV": -8.4, "upper_mark_eV": -7.7}, "Cu 3d": {"electrons_per_atom": 9.8, "centre_eV": -1.62, "lower_mark_eV": -3.2, "upper_mark_eV": -0.5}, "P 3p": {"electrons_per_atom": 2.9, "centre_eV": null, "lower_mark_eV": null, "upper_mark_eV": -3.1}, "S 3p": {"electrons_per_atom": 4.7, "centre_eV": -3.1, "lower_mark_eV": -6.5, "upper_mark_eV": -0.7}}, "shares_within_0.3_eV_of_the_valence_band_top_percent": {"S 3p": 50, "Cu 3d": 46, "P 3p": 1, "the rest": 3}, "shares_within_0.3_eV_of_the_conduction_band_bottom_percent": {"S 3p": 33, "P 3p": 13, "Cu 3d": 2, "the rest": 53}, "shares_of_the_highest_filled_state_percent": {"S 3p": 55, "Cu 3d": 43, "the rest": 2}, "shares_of_the_lowest_empty_state_percent": {"S 3p": 27, "P 3p": 17, "Cu 3d": 2, "the rest": 55}}, "ground_state": {"method": "r²SCAN+rVV10", "program": "our DFT code", "energy_above_hull_meV_per_atom": 0, "magnetic_order": "none"}, "notes_on_the_results": {"notes": ["Part of P 3p lies far down, among the s bands, which pull its lower mark down to −13.7 eV, and can pull its centre too, which comes out at −7.68 eV, so neither is given as a value.", "The highest energy at which Cs 5p holds most of the states is −7.81 eV, and the next band begins 1.30 eV above that.", "The rest of the states lies in shells that aren't named, such as most elements' outer s, or in no orbital, as between the atoms. At the conduction-band bottom it is so large that the named shells are a poor description. Most metals' empty p shells aren't projected on, so their neighbours' counts and shares take in part of that weight."]}, "run_times": {"this_property": ["Our DFT code, r²SCAN+rVV10 single point with density of states (48 atoms, 3×3×3 k-mesh, 180-point k-mesh for the density of states): 5.2 min on 16 vCPUs (AMD EPYC)."]}}